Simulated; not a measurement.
{"formula": "ScCu4In", "space_group": "F-43m", "property": "pair of antisites", "of": {"defect": "Cu and In on each other's sites", "charge": 0}, "method": {"name": "r²SCAN supercell, relaxed in a fixed cell", "program": "dft", "known_error": "It wasn't checked against measurement; in our tests larger cells changed it by up to 0.52 eV, and may change it by more where the two atoms aren't neighbours or leave their sites."}, "notes": ["Two nearby atoms of unlike elements, from among Cu, In and Sc, were exchanged in a supercell of 48 atoms that repeats every 9.9 Å, and all atoms were relaxed in the fixed cell."], "values": {"energy_to_exchange_two_nearby_atoms_eV": 1.24}, "structure": {"cell": {"a": 7.014}, "sites": [["Sc", "4a", 0, 0, 0], ["Cu", "16e", 0.6252, 0.6252, 0.6252], ["In", "4c", 0.25, 0.25, 0.25]], "relaxed_in": "r²SCAN", "starting_structure": "a calculated one from the Materials Project"}, "ground_state": {"method": "r²SCAN", "program": "dft", "energy_above_hull_meV_per_atom": 0, "magnetic_order": "none"}, "notes_on_the_results": {"notes": ["The cheapest pair is Cu–In (2.91 Å), whose exchange takes 1.24 eV.", "The mean distance to the atoms that were nearest to each site goes from 2.48 to 2.55 Å with In on Cu's site (6 Cu) and from 2.94 to 2.90 Å with Cu on In's site (4 Sc, 1 In and 11 Cu, which end at 2.80 to 3.00 Å).", "A learned potential (PET-OMat) gave DFT its first guesses, and found no other low minimum by pushing the atoms around this pair, leaving aside any in which it goes back. Also relaxed: In–Sc (3.04 Å), 0.98 eV higher. That comparison is only on the relaxation's coarser k-points. A further pair was relaxed only with that potential, which puts Cu–Sc (2.91 Å) higher, though it can misrank them."]}, "run_times": {"this_property": ["The learned potential PET-OMat, relaxations of a supercell with an antisite pair (48 atoms, 3 defect positions): 22 s on 16 vCPUs (Intel Xeon).", "r²SCAN relaxation in a fixed cell, 3 runs (48 atoms, 3×3×3 k-mesh, 4 steps): 45 s to 1.7 min each on 16 vCPUs (Intel Xeon), summing to 3.7 min.", "r²SCAN single point, 5 runs (48 atoms): from 90 s (3×3×3 k-mesh, spin-polarised) to 4.3 min (6×6×6 k-mesh) on 16 vCPUs (Intel Xeon), summing to 12 min.", "r²SCAN single point, 2 runs (6 atoms): 8 s (6×6×6 k-mesh) and 18 s (12×12×12 k-mesh) on 4 vCPUs (Intel Xeon).", "Together these used 4.3 vCPU-hours.", "Its runs, timed or not, include those on the perfect crystal."]}}